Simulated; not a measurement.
{"formula": "Co5(TeO3)4Cl2", "space_group": "C2/c", "property": "orbital make-up of the electronic states", "method": {"name": "r²SCAN+U+rVV10 (U = 2.3 eV on Co), with Löwdin's projections of the states", "program": "our DFT code", "known_error": "In our tests on eleven compounds of Cr to Ni, VASP's U, which acts on other orbitals than our DFT code's, gave the d states 1 to 9 points more of the valence edge, in one made the lowest empty state another band's, and moved the d states' centre up by up to 0.4 eV and the anion's p down by up to 0.6 in the five where those were compared, while another choice of orbitals often changes a share by 10 to 60% of itself."}, "notes": ["Our DFT code projects the states on free atoms' orbitals, made orthogonal by Löwdin's method, and our own script averages over energy, so counts and shares are approximate.", "A shell's centre is the mean energy of the middle 80% of its filled states, over all its element's atoms, and its marks are the means around their 10% and 90% points. Its count includes its share of the bonds, so a formally empty shell has one too.", "What a shell has below the lowest energy that is counted, as in the 2s bands of N, O and F, is left out, so its count can be short.", "Energies are from the valence-band top, and states are counted down to −12 eV, or −17 for Te 5s. A shell may have gaps between its marks, so its centre is a mean and needn't be a level. Weight in a distant band can pull a mark far out, and the centre too.", "The U lowers the filled states of the shell that it acts on and raises the empty ones, so these figures depend on its size.", "The shares of the highest filled and the lowest empty state are means over any states that are degenerate with them. Those within 0.3 eV can differ, since a flatter band nearby can outweigh that state.", "The rest of the states lies in shells that aren't named, such as most elements' outer s, or in no orbital, as between the atoms. Most metals' empty p shells aren't projected on, so their neighbours' counts and shares take in part of that weight.", "These states are calculated without spin–orbit coupling, which would split Te 5p.", "The remaining notes are on the crystal's structure and ground state.", "In our tests on oxides, the gap in r²SCAN with a U missed measured ones by 0.5 eV on average, and was about as often too wide as too narrow.", "r²SCAN+U+rVV10 can choose the wrong magnetic order, or give one to a crystal that really has none."], "caution": "The crystal's structure or ground state is in some doubt; see the notes after the results.", "values": {"filled_shells": {"Co 3d": {"electrons_per_atom": 7.2, "centre_eV": -2.61, "lower_mark_eV": -5.3, "upper_mark_eV": -0.4}, "Te 5s": {"electrons_per_atom": 1.4, "centre_eV": -8.67, "lower_mark_eV": -10.6, "upper_mark_eV": -1.9}, "Te 5p": {"electrons_per_atom": 1.9, "centre_eV": -4.63, "lower_mark_eV": -6.5, "upper_mark_eV": -1.4}, "Cl 3p": {"electrons_per_atom": 5.6, "centre_eV": -2.03, "lower_mark_eV": -3.9, "upper_mark_eV": -0.8}, "O 2p": {"electrons_per_atom": 5.1, "centre_eV": -3.4, "lower_mark_eV": -6.6, "upper_mark_eV": -1.0}}, "shares_within_0.3_eV_of_the_valence_band_top_percent": {"Co 3d": 54, "O 2p": 33, "Cl 3p": 5, "Te 5p": 4, "Te 5s": 2, "the rest": 2}, "shares_within_0.3_eV_of_the_conduction_band_bottom_percent": {"Co 3d": 71, "Te 5p": 16, "O 2p": 6, "Cl 3p": 1, "the rest": 6}, "shares_of_the_highest_filled_state_percent": {"Co 3d": 57, "O 2p": 32, "Cl 3p": 5, "Te 5p": 3, "Te 5s": 2, "the rest": 2}, "shares_of_the_lowest_empty_state_percent": {"Co 3d": 66, "Te 5p": 19, "O 2p": 6, "the rest": 8}}, "structure": {"cell": {"a": 19.379, "b": 5.252, "c": 16.305, "beta": 124.72}, "sites": [["Co", "4e", 0, 0.2317, 0.25], ["Co", "8f", 0.0076, 0.2216, 0.6168], ["Co", "8f", 0.0925, 0.2173, 0.4748], ["Te", "8f", 0.1307, 0.3143, 0.1424], ["Te", "8f", 0.1504, 0.294, 0.8777], ["Cl", "8f", 0.2422, 0.3217, 0.5979], ["O", "8f", 0.0432, 0.1621, 0.1453], ["O", "8f", 0.0658, 0.49, 0.3677], ["O", "8f", 0.0726, 0.3909, 0.5694], ["O", "8f", 0.0795, 0.0162, 0.8563], ["O", "8f", 0.1006, 0.1422, 0.0241], ["O", "8f", 0.1176, 0.3418, 0.7482]], "relaxed_in": "r²SCAN+U+rVV10 (U = 2.3 eV on Co)", "starting_structure": "a calculated one from the Materials Project"}, "ground_state": {"method": "r²SCAN+U+rVV10", "program": "our DFT code", "energy_above_hull_meV_per_atom": 4, "magnetic_order": "antiferromagnetic"}, "notes_on_the_results": {"notes": ["The remaining notes are on the crystal's structure and ground state.", "The electrons with a U may settle in several states, and this is the lowest that a search found in this cell."]}, "run_times": {"this_property": ["Our DFT code, r²SCAN+U+rVV10 single point with density of states (46 atoms, 5×5×5 k-mesh, 11×11×11 k-mesh for the density of states, spin-polarised): 57 min on 16 vCPUs (AMD EPYC)."]}}